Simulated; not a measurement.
{"formula": "Na2TlIrF8", "space_group": "Cmmm", "property": "spin–orbit splittings at the band edges", "method": {"name": "r²SCAN with spin–orbit coupling", "program": "dft", "known_error": "In our tests on 11 semiconductors with no atom heavier than tellurium, r²SCAN's split-off energies were typically 5% under the measured ones (in Carrier and Wei, arXiv:cond-mat/0403409), while its gaps are usually too narrow, and its spin splittings have had only one test against measurement (Sakano et al., arXiv:1205.3005)."}, "notes": ["The bands, and so the gap, were made self-consistent with spin–orbit coupling, with no atom moved.", "The crystal has an inversion, which with time reversal keeps every level twofold, so no band's spins are split.", "Coordinates of k are in the reciprocal axes of the conventional cell.", "The remaining notes are on the crystal's structure and ground state.", "With spin–orbit coupling a gap in r²SCAN is usually too narrow, so it needn't be nearer the real one than the gap without."], "caution": "The crystal's structure or ground state is in some doubt; see the notes after the results.", "structure": {"cell": {"a": 6.995, "b": 7.165, "c": 6.87}, "sites": [["Na", "4k", 0, 0, 0.2631], ["Tl", "2b", 0.5, 0, 0], ["Ir", "2c", 0.5, 0, 0.5], ["F", "4g", 0.1991, 0, 0], ["F", "4h", 0.2152, 0, 0.5], ["F", "8n", 0, 0.3211, 0.2764]], "relaxed_in": "r²SCAN", "starting_structure": "a calculated one from the Alexandria database"}, "values": {"r²SCAN_gap_without_the_coupling_eV": 0.53, "r²SCAN_gap_with_the_coupling_eV": 0.36, "valence_top_at": "zone-boundary point k = (0, 0, 0.5)", "conduction_bottom_at": "zone-boundary point k = (0, 0, 0.5)", "valence_spin_splitting_meV": 0, "valence_spin_splitting_coefficient_α_eV_Å": 0, "conduction_spin_splitting_meV": 0, "conduction_spin_splitting_coefficient_α_eV_Å": 0}, "ground_state": {"method": "r²SCAN", "program": "dft", "energy_above_hull_meV_per_atom": 62, "magnetic_order": "none"}, "notes_on_the_results": {"notes": ["Without the coupling, neither edge is a threefold level that lies clear of the other bands, so no split-off energy is given.", "The remaining notes are on the crystal's structure and ground state.", "The crystal's relaxation began in space group P2/m with 12 atoms in the primitive cell, and ended within 0.03 Å of the higher symmetry of space group Cmmm.", "In our tests on compounds of Rh, Ir, Pd, Pt or Au with oxygen or a halogen, so narrow a gap in r²SCAN was typically 45 to 65% narrower than HSE06's, which may itself be too wide."]}, "run_times": {"this_property": ["r²SCAN+SOC single point with band energies (12 atoms, 96 k-points, with a search for the band edges over many further k-points): 6 s on 16 vCPUs (AMD EPYC)."]}}